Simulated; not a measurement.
{"formula": "BaZr(BO3)2", "space_group": "R-3", "property": "point defect", "of": {"defect": "O vacancy"}, "method": {"name": "HSE06 supercell at one k-point, with the atoms held where r²SCAN left them after a search in PBEsol, and corrected for its size", "program": "VASP 6.6.1, with our DFT code for the band gap and the permittivities, and pydefect 0.10.1 for the correction", "known_error": "Seven anion vacancies' levels were 0.5 eV from measured ones on average."}, "notes": ["Charges from +2 to −2 were calculated, in a supercell of 60 atoms whose images lie 9.7 Å apart. There, at one mean-value k-point, away from Γ, VASP relaxed nine defect structures with PBEsol, and then, with r²SCAN, the best at each charge that the defect held. A relaxation stops, often at its first step in the second functional, once it is predicted to gain under 4 meV more in the first or 8 meV in the second, and that gain is counted. One that runs out of steps may have up to 50 meV left. The size correction (after Kumagai and Oba) uses a static permittivity of 13.1 to 14.2 by axis.", "The remaining notes are on the crystal's structure and ground state.", "The gap in r²SCAN is typically 20 to 30% too narrow, by our tests."], "caution": "Some of these results are doubtful; see the notes after them.", "structure": {"cell": {"a": 5.182, "c": 16.957}, "sites": [["Ba", "3a", 0, 0, 0], ["Zr", "3b", 0, 0, 0.5], ["B", "6c", 0, 0, 0.2384], ["O", "18f", 0.0345, 0.4619, 0.9066]], "relaxed_in": "r²SCAN", "starting_structure": "a calculated one from the Alexandria database"}, "values": {"host_band_gap_eV": 6.05, "stable_charges": [2, 0, -1, -2], "further_charges_may_be_stable": true, "transition_levels": [{"charges": "+2/0", "above_valence_band_eV": 3.38, "below_conduction_band_eV": 2.68}, {"charges": "0/-1", "above_valence_band_eV": 5.28, "below_conduction_band_eV": 0.78}, {"charges": "-1/-2", "above_valence_band_eV": 5.8, "below_conduction_band_eV": 0.26}]}, "ground_state": {"method": "r²SCAN", "program": "our DFT code", "energy_above_hull_meV_per_atom": 0, "magnetic_order": "none"}, "notes_on_the_results": {"notes": ["VASP then ran HSE06 on five of the defect's structures and on the perfect cell, with the atoms held. Those are the states that were stable in r²SCAN or might become so, and the hybrid hasn't tested any other charge. The valence-band top is the perfect cell's highest level, moved by r²SCAN's step from its k-point to the true top, and the gap of 6.1 eV is HSE06's by our DFT code.", "As the Fermi level rises through the gap, the defect's charge goes from +2 to 0, then −1, then −2. (+2/0) lies 3.38 eV above the valence-band top and 2.68 eV below the conduction-band bottom. It takes more than one electron at once, but there the charge +1 lies 0.09 eV higher, so near that a negative U isn't shown. (0/−1) lies 5.28 eV above the valence-band top and 0.78 eV below the conduction-band bottom. (−1/−2) lies 5.80 eV above the valence-band top and 0.26 eV below the conduction-band bottom.", "Counting from the valence-band top, the study from r²SCAN's energies, in the same gap, has (+2/0) at 3.32 eV; (0/−1) at 5.20 eV; (−1/−2) at 5.73 eV.", "At a charge of +2, its nearest B (at first 1.37 Å away) moves about 0.4 Å outwards. At a charge of 0, its nearest B (at first 1.37 Å away) moves about 0.3 Å inwards. At a charge of −1, with one unpaired electron and 61% of the atoms' spin on one Zr, its nearest B (at first 1.37 Å away) moves about 0.3 Å inwards. At a charge of −2, its nearest B (at first 1.37 Å away) moves about 0.3 Å inwards.", "That near the conduction-band bottom, and at so high a charge, (−1/−2) may not lie in the gap at all, given the error of the correction for the cell's size.", "In the study in r²SCAN, the last electron at a charge of −1 and −2 is bound hardly more deeply, if at all, than one that traps itself in the perfect crystal, which gains 0.72 eV with its self-interaction avoided. So it may belong or pass to the host, and those charges may not be stable. HSE06 often makes so wide a gap too narrow, by a few tenths of an eV or, in the widest, by over 2 eV, so levels may lie further from one edge or both than is given, and one just inside the true gap may be missed.", "Another form of this crystal is 1 meV per atom lower, so this one may be unstable to a distortion that this supercell can't hold."]}, "run_times": {"this_property": ["Our DFT code, r²SCAN single point (10 atoms, 81 k-points): 5 s on 4 vCPUs (Intel Xeon).", "Our DFT code, HSE06 single point with band energies (10 atoms, 50 k-points, bands at 1 k-point): 13 s on 16 vCPUs (Intel Xeon).", "Our DFT code, r²SCAN single point with band energies (10 atoms, 196 k-points, bands at 4 k-points): 8 s on 4 vCPUs (Intel Xeon).", "Our DFT code, r²SCAN DFPT Γ-point phonons, permittivity and Born charges with their ground state (10 atoms, 81 k-points, further k-points of its own for the field's response): 11 s on 16 vCPUs (AMD EPYC).", "pydefect, finite-size charge corrections, 17 runs: 1 to 3 s each on 4 vCPUs, summing to 34 s.", "Its runs, timed or not, include those on the perfect crystal, and the semilocal search for the defect's structures."]}}